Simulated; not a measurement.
{"formula": "Fr2FeTe2", "space_group": "Ibam", "property": "magnetic ground state among collinear orders", "method": {"name": "r²SCAN+rVV10", "program": "dft", "known_error": "On insulators without a U in our tests, it told rightly whether a magnet has a net moment or is an antiferromagnet in 124 of 135, missed measured ordered moments by 0.4 μB on average, and gave an order to 9 of 22 that really have none."}, "notes": ["The moments are spins alone, and a site's is that within a sphere whose radius is about 0.4 of its atom's shortest bond.", "The values with spin–orbit coupling rest on a further run, with no atom moved and the spins started along c. All the others leave it out.", "Nearly all the compounds of Fr from which the hull is built are copies of like elements' compounds, so a missing competing phase is likelier than usual.", "r²SCAN's large moments can open a gap in a chalcogenide or pnictide of Fe, Co or Ni that is really a metal, as FeSe is, though a real gap may also be over twice as wide.", "r²SCAN puts the magnetic metals Cr, Fe and Co too low in energy beside many of their compounds, so this crystal's energy above the hull may be too high."], "caution": "Some of these results are doubtful; see the notes after them.", "values": {"magnetic_order": "antiferromagnetic", "kind_of_order_is_decided_in_this_method": false, "net_moment_μB_per_formula_unit": 0.0, "site_moments_μB": {"Fe": [3.4, -3.4], "Te": [0.09, -0.09]}, "with_spin_orbit": {"sizes_of_spin_moments_μB": {"Fe": 3.39}}, "without_it_on_the_same_k_points": {"sizes_of_spin_moments_μB": {"Fe": 3.4}}, "list_of_orders": [{"order": "the ground state's order (spins opposed in none of the Fe–Fe pairs at 3.48 Å, none at 7.99 Å and all at 8.69 Å)", "energy_meV_per_magnetic_atom": -0.6}, {"order": "spins opposed in none of the Fe–Fe pairs at 3.48 Å, all at 7.99 Å and half at 8.69 Å", "energy_meV_per_magnetic_atom": -0.2}, {"order": "parallel spins", "energy_meV_per_magnetic_atom": 0}, {"order": "spins opposed in half of the Fe–Fe pairs at 3.48 Å, none at 7.99 Å and none at 8.69 Å", "energy_meV_per_magnetic_atom": 124}, {"order": "spins opposed in all of the Fe–Fe pairs at 3.48 Å, none at 7.99 Å and none at 8.69 Å", "energy_meV_per_magnetic_atom": 124}]}, "structure": {"cell": {"a": 7.986, "b": 15.436, "c": 6.964}, "sites": [["Fr", "8j", 0.167, 0.3522, 0], ["Fe", "4a", 0, 0, 0.25], ["Te", "8j", 0.1749, 0.0955, 0]], "relaxed_in": "r²SCAN+rVV10", "starting_structure": "a guess, made by putting other elements into another crystal's structure, with its cell estimated from like compounds, by learned potentials and a fit to DFT's volumes"}, "ground_state": {"method": "r²SCAN+rVV10", "program": "dft", "energy_above_hull_meV_per_atom": 45}, "notes_on_the_results": {"notes": ["By their coarse meshes of k-points, the list's energies can be several meV off.", "The magnetic order is undecided, since the lowest states are too close to rank with confidence. One of them has a net moment of 4.0 μB per formula unit, and the values are for another. Spins are parallel out to 7.99 Å, and opposed in all of the Fe–Fe pairs at 8.69 Å and in none at 8.71 Å. The spins form alternating (010) layers, 7.7 Å apart.", "This is the lowest state found from ten collinear starts. The list's distances and energies, per Fe, are from rougher runs with fewer k-points, on the structure relaxed from parallel spins. With the full k-points, and relaxed only where that promised a gain, this state lies 0.6 meV per Fe below parallel spins. Relaxing this order promised next to no gain, so its structure is the one to which the parallel start relaxed. The list leaves out further states, from +124 up."]}}